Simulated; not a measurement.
{"formula": "GeSi", "space_group": "F-43m", "property": "Pockels effect", "method": {"name": "r²SCAN perturbation theory for χ⁽²⁾, the Raman tensors, the Born charges and the vibrations at Γ, in a clamped cell at 0 K and at low optical frequency", "program": "The DFT code for the response and the vibrations for the crystal's structure, with our own scripts for combining those by Veithen, Gonze and Ghosez's formula", "known_error": "In our tests on three crystals whose gaps in r²SCAN are under 1.5 eV, CdSe's r was 0.9 times the measured one, GaAs's 1.4 times, and CuCl's had the wrong sign."}, "notes": ["r is in Voigt's notation, with x, y and z along a, b and c. Symmetry gives the entries that aren't listed, and all change sign in the inverted crystal.", "Each largest value is over all polarisations of the light and directions of the field. The field's sense, which isn't given, is the one that makes r positive, and its parts' signs follow that.", "A field E changes the refractive index n by −n³rE/2.", "A direction in square brackets is a lattice vector's."], "values": {"largest_r_pm_per_V": 0.1, "largest_n3r_pm_per_V": 4.65, "largest_n3r_over_the_permittivity_along_the_field_pm_per_V": 0.36, "of_the_largest_r": {"light_polarised": "along [111]", "field": "along [111]", "electrons_part_pm_per_V": 0.17, "ions_part_pm_per_V": -0.07, "clamped_permittivity_along_the_field": 13.0, "vibrations_that_give_most": [{"frequency_cm-1": 416, "part_pm_per_V": -0.07, "kinetic_energy": "72% on Si and 28% on Ge"}]}, "r_pm_per_V": {"r41": 0.09}, "electrons_parts_pm_per_V": {"r41": 0.14}, "ions_parts_pm_per_V": {"r41": -0.06}, "refractive_index": 3.604}, "structure": {"cell": {"a": 5.545}, "sites": [["Ge", "4a", 0, 0, 0], ["Si", "4c", 0.25, 0.25, 0.25]], "relaxed_in": "r²SCAN", "starting_structure": "a calculated one from the Materials Project"}, "ground_state": {"method": "r²SCAN", "program": "dft", "energy_above_hull_meV_per_atom": 13, "magnetic_order": "none"}, "notes_on_the_results": {"notes": ["The electrons' response keeps r²SCAN's own gap, which is about 0.8 eV on its k-mesh, though a mesh can miss the band edges. The cell is clamped, as above its acoustic resonances, so the part that a piezoelectric strain adds is left out.", "The product n³r is largest for about the same light and field as r.", "The ratio of n³r to the clamped permittivity along the field is largest for about the same light and field as r.", "The structure was relaxed with older ones.", "The remaining notes are on the crystal's structure and ground state.", "At its size, the gap in r²SCAN is typically 20 to 40% too narrow, by our tests, and can be under half the real one."]}, "run_times": {"this_property": ["r²SCAN DFPT Γ-point phonons, permittivity and Born charges with their ground state (2 atoms, 7×7×7 k-mesh, further k-points of its own for the field's response): 20 s on 16 vCPUs (Intel Xeon).", "r²SCAN DFPT Raman tensors and χ⁽²⁾ with their ground state (2 atoms, 6×6×6 k-mesh, further k-points of its own for the field's response): 31 s on 16 vCPUs (Intel Xeon).", "Together these used 14 vCPU-minutes."]}}